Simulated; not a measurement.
{"formula": "K2V8O21", "space_group": "C2/m", "property": "band gap", "method": {"name": "HSE06, without phonons or spin–orbit coupling, but for the values that name the coupling", "program": "dft", "known_error": "In our tests on 25 oxides of early transition metals to which it gave 2 to 4 eV, HSE06 missed the measured gap, mostly an edge of absorption, by 0.4 eV on average, and was usually too wide."}, "notes": ["HSE06's band edges were sought on its k-mesh, at points where the ground state's bands lie at or near their edges, and where its own levels pointed to a narrower gap. So a place that symmetry doesn't fix is usually taken from those bands, and is only rough.", "Coordinates of k are in the reciprocal axes of the conventional cell."], "structure": {"cell": {"a": 15.081, "b": 3.552, "c": 14.81, "beta": 91.24}, "sites": [["K", "4i", 0.4732, 0, 0.6881], ["V", "4i", 0.0896, 0, 0.9243], ["V", "4i", 0.1683, 0, 0.5208], ["V", "4i", 0.189, 0, 0.7289], ["V", "4i", 0.3117, 0, 0.9274], ["O", "2a", 0, 0, 0], ["O", "4i", 0.044, 0, 0.8254], ["O", "4i", 0.0943, 0, 0.442], ["O", "4i", 0.1127, 0, 0.6221], ["O", "4i", 0.1941, 0, 0.0342], ["O", "4i", 0.2132, 0, 0.8587], ["O", "4i", 0.2846, 0, 0.6865], ["O", "4i", 0.2912, 0, 0.4725], ["O", "4i", 0.3387, 0, 0.261], ["O", "4i", 0.3831, 0, 0.0492], ["O", "4i", 0.3876, 0, 0.8557]], "relaxed_in": "r²SCAN", "starting_structure": "a calculated one from the Materials Project"}, "values": {"band_gap_eV": 2.38, "gap_type": "indirect", "valence_top_at": "near k = (0.05, 0.45, −0.01)", "conduction_bottom_at": "zone-boundary point k = (1, 0, 0)", "least_direct_gap_eV": 2.68, "least_direct_gap_at": "zone-boundary point k = (1, 0, 0)", "band_gap_with_spin_orbit_eV": 2.38}, "ground_state": {"method": "r²SCAN", "program": "dft", "energy_above_hull_meV_per_atom": 6, "band_gap_eV": 1.37, "magnetic_order": "none"}, "notes_on_the_results": {"notes": ["Spin–orbit coupling doesn't change the gap in r²SCAN on this structure, and so is taken not to change HSE06's."]}, "run_times": {"this_property": ["HSE06 single point with band energies (31 atoms, 40 k-points, bands at 5 k-points): 63 s on 32 vCPUs (AMD EPYC).", "r²SCAN+SOC single point with band energies (31 atoms, 40 k-points, with a search for the band edges over many further k-points): 32 s on 16 vCPUs (AMD EPYC).", "Together these used 42 vCPU-minutes.", "Of these, the runs added for a study of the band edges with spin–orbit coupling (methods run: r²SCAN+SOC) used 8.5 vCPU-minutes.", "A calculation may also rest on runs that weren't added for it."]}}